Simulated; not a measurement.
{"formula": "Ru2Ga13", "space_group": "P-1", "property": "Mössbauer parameters", "of": {"nucleus": "99Ru"}, "method": {"name": "r²SCAN", "program": "dft", "known_error": "In our tests its isomer shifts missed 11 measured ones by 0.06 mm/s on average, of a range of 1.9."}, "notes": ["The parameters are for atoms at rest. Velocities are for the γ ray of 89.4 keV. The coupling is eQVzz, for the excited level's tabulated quadrupole moment Q of +231 mb (Stone, IAEA, INDC(NDS)-0833, 2021).", "The isomer shift is against Ru metal, from the density at the nucleus by a straight line that is fitted to the measured shifts of 11 sites. Four of those are complex ions, which we calculated in salts of our own choice. We haven't compared this nucleus's calculated couplings with measured ones."], "structure": {"cell": {"a": 5.13, "b": 6.977, "c": 7.194, "alpha": 103.81, "beta": 91.34, "gamma": 90.54}, "sites": [["Ru", "2i", 0.2636, 0.9062, 0.7161], ["Ga", "1a", 0, 0, 0], ["Ga", "2i", 0.01, 0.8218, 0.3738], ["Ga", "2i", 0.225, 0.5293, 0.1159], ["Ga", "2i", 0.2309, 0.2471, 0.3045], ["Ga", "2i", 0.24, 0.5437, 0.7238], ["Ga", "2i", 0.4953, 0.2023, 0.608], ["Ga", "2i", 0.5049, 0.8153, 0.0204]], "relaxed_in": "r²SCAN", "starting_structure": "a calculated one from the Alexandria database"}, "values": {"sites": {"Ru": {"isomer_shift_mm_per_s": -0.51, "quadrupole_coupling_mm_per_s": -0.17, "Vzz_1e21_V_per_m2": -2.17, "asymmetry": 0.38, "Vzz_axis": "at 67° to its shortest bond (to Ga)"}}}, "ground_state": {"method": "r²SCAN", "program": "dft", "energy_above_hull_meV_per_atom": 85, "magnetic_order": "none"}, "notes_on_the_results": {"notes": ["By Löwdin's projections, Ru's d orbitals hold 7.54 electrons, and dxy + dx²−y² − (dxz + dyz)/2 − dz² is −0.01, with z along the axis of Vzz. These counts move charge from anions to cations, so they compare only between sites with like neighbours, and to about 0.03 electron. A positive imbalance makes Vzz more positive, but uneven p orbitals, which aren't counted, often outweigh it."]}, "run_times": {"this_property": ["r²SCAN single point with electric field gradients, 2 runs (15 atoms): 16 s (350 k-points) and 71 s (756 k-points) on 16 vCPUs.", "r²SCAN single point (15 atoms, 350 k-points): 67 s on 16 vCPUs (Intel Xeon).", "Together these used 41 vCPU-minutes."]}}